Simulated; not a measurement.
{"formula": "NbRh2Zn", "space_group": "Pmmn", "property": "electric field gradients and quadrupole couplings", "method": {"name": "r²SCAN", "program": "dft", "known_error": "In our tests on 74 crystals, 83 quadrupole couplings of various elements lay typically 10% from the measured ones, and within 25% four times in five, though small ones can be far off."}, "notes": ["The gradients are for atoms at rest. Vzz is the tensor's principal value of largest size. A coupling is the size of eQVzz/h, for the isotope's tabulated quadrupole moment Q (Stone, IAEA, INDC(NDS)-0833, 2021)."], "caution": "Some of these results are doubtful; see the notes after them.", "values": {"sites": {"Nb": {"Vzz_1e21_V_per_m2": 1.5, "asymmetry": 0.88, "Vzz_axis": "along b (towards a neighbouring Zn)", "isotope": "93Nb", "quadrupole_coupling_size_MHz": 11.6, "highest_NQR_line_MHz": 1.8}, "Rh": {"Vzz_1e21_V_per_m2": 2.7, "asymmetry": 0.8}, "Zn": {"Vzz_1e21_V_per_m2": -1.45, "asymmetry": 0.43, "isotope": "67Zn", "quadrupole_coupling_size_MHz": 4.27, "highest_NQR_line_MHz": 1.24}}}, "structure": {"origin_choice": 2, "cell": {"a": 4.467, "b": 5.716, "c": 4.562}, "sites": [["Nb", "2a", 0.25, 0.25, 0.1851], ["Rh", "4e", 0.25, 0.0031, 0.6969], ["Zn", "2b", 0.25, 0.75, 0.2074]], "relaxed_in": "r²SCAN", "starting_structure": "a calculated one from the Open Quantum Materials Database"}, "ground_state": {"method": "r²SCAN", "program": "dft", "energy_above_hull_meV_per_atom": 46, "magnetic_order": "none"}, "notes_on_the_results": {"notes": ["By Löwdin's projections, Nb's d orbitals hold 4.29 electrons, and dxy + dx²−y² − (dxz + dyz)/2 − dz² is +0.05, with z along the axis of Vzz. These counts move charge from anions to cations, so they compare only between sites with like neighbours, and to about 0.03 electron. A positive imbalance makes Vzz more positive, but uneven p orbitals, which aren't counted, often outweigh it.", "At Rh and Zn, a coarser mesh of k-points may change the gradient by up to a quarter, or by 0.04 × 10²¹ V/m² where it is small.", "Where the asymmetry is near 1, Vzz's sign and axis say little.", "The remaining notes are on the crystal's structure and ground state.", "The crystal lies 46 meV per atom above another structure of this formula, one from OQMD in space group I4/mmm."]}, "run_times": {"this_property": ["r²SCAN single point with electric field gradients, 2 runs (8 atoms): 11 s (1,600 k-points) and 16 s (3,380 k-points) on 16 vCPUs (AMD EPYC).", "r²SCAN single point (8 atoms, 756 k-points): 53 s on 4 vCPUs (Intel Xeon).", "Together these used 11 vCPU-minutes."]}}